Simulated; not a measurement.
{"formula": "Tl3PS4", "space_group": "Pnma", "property": "a calculation that gave no result", "of": "a U for most anions' p and metals' d shells, and the gap", "method": {"name": "ACBN0, starting from the crystal as relaxed in r²SCAN+rVV10", "program": "Octopus 16.4", "in_general": "ACBN0 gives most anions' p shells and most metals' filled or filling d shells a U, from their Hartree–Fock energy, self-consistently in PBEsol without spin–orbit coupling. Its orbitals aren't orthogonalised, which can change gaps by 1 eV. A magnet starts from its ground state's order, and its orbitals' states aren't searched. On 67 crystals, four magnetic, our tests missed measured gaps by 0.5 eV on average, and by up to 2.4. Our own scripts read the gaps from them."}, "notes": ["Its times may leave out other runs that it had begun."], "structure": {"cell": {"a": 8.758, "b": 10.754, "c": 8.992}, "sites": [["Tl", "4c", 0.1172, 0.25, 0.1114], ["Tl", "8d", 0.0571, 0.5474, 0.3029], ["P", "4c", 0.2222, 0.25, 0.5284], ["S", "4c", 0.0068, 0.25, 0.4396], ["S", "4c", 0.2003, 0.25, 0.7576], ["S", "8d", 0.161, 0.5939, 0.9659]], "relaxed_in": "r²SCAN+rVV10", "starting_structure": "a measured one from the Crystallography Open Database"}, "notes_on_the_results": {"notes": ["The calculation was stopped at our limit on time or memory, which doesn't show that ACBN0 fails here."]}, "run_times": {"this_calculation": ["Octopus, PBEsol ACBN0 self-consistent DFT+U ground state, unfinished (32 atoms, 2×2×2 k-mesh, 52×54×64 real-space grid): 5.8 h on 32 vCPUs (Intel Xeon)."]}}